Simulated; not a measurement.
{"formula": "Sc4Ru2PtIn", "space_group": "R-3m", "property": "plasma frequency and Fermi velocity", "method": {"name": "r²SCAN", "program": "The DFT code and BoltzTraP2 26.3.1", "known_error": "In our tests on 28 metals, its plasma frequencies missed the measured ones by 13% in the median and were mostly too high, most of all in the magnets Fe and FeSn, at 1.7 and 2.6 times the measured."}, "notes": ["BoltzTraP2 interpolated the bands from 144 irreducible k-points. The sums over the Fermi surface are at 300 K, without spin–orbit coupling. The plasma frequency is Drude's, unscreened. All electrons are taken to have one mean free path λ, which isn't calculated. Correlations that make electrons heavier are left out."], "structure": {"cell": {"a": 4.646, "c": 22.958}, "sites": [["Sc", "6c", 0, 0, 0.1196], ["Sc", "6c", 0, 0, 0.3713], ["Ru", "6c", 0, 0, 0.2494], ["Pt", "3a", 0, 0, 0], ["In", "3b", 0, 0, 0.5]], "relaxed_in": "r²SCAN", "starting_structure": "a calculated one from the Alexandria database"}, "values": {"plasma_frequency_eV": 3.58, "rms_fermi_velocity_1e5_m_per_s": 5.48, "resistivity_times_mean_free_path_1e-16_ohm_m2": 22.2, "lowest_plasma_frequency_eV": 3.38, "highest_plasma_frequency_eV": 3.67, "resistivity_times_mean_free_path_along_best_axis_1e-16_ohm_m2": 21.2, "resistivity_times_mean_free_path_along_worst_axis_1e-16_ohm_m2": 24.3}, "ground_state": {"method": "r²SCAN", "program": "dft", "energy_above_hull_meV_per_atom": 81, "magnetic_order": "none"}, "notes_on_the_results": {"notes": ["The plasma frequency is 3.67 eV in the ab plane and 3.38 along c, with a root mean square of 3.58. On their own k-mesh, these sums have 0.29 states per eV and atom at the Fermi level.", "The resistivity times λ is 21.2 × 10⁻¹⁶ Ω m² in the ab plane and 24.3 along c, with a harmonic mean of 22.2."]}, "run_times": {"this_property": ["r²SCAN single point with band energies, 2 runs (8 atoms, 338 k-points): 12 s (bands at 58 k-points) and 19 s (bands at 144 k-points) on 4 vCPUs (AMD EPYC).", "r²SCAN single point with band energies (8 atoms, 338 k-points, bands at 320 k-points): 10 s on 16 vCPUs (AMD EPYC).", "BoltzTraP2, band interpolation and Boltzmann transport, 2 runs (8 atoms, 3 bands): 4 s (58 irreducible k-points) and 4 s (144 irreducible k-points) on 4 vCPUs (AMD EPYC).", "Together these used 5.3 vCPU-minutes."]}}